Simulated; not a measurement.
{"material": "Pm-3n Mo₃Ga(100) on Pm-3m TmTl(110)", "family": "joints between two conductors", "design": {"substrate": "TmTl", "film": "Mo3Ga", "fit": 1}, "method": "One abrupt interface between two stoichiometric slabs in vacuum, at 0 K, with the film strained to the substrate. Indices are on the axes of each space group's standard setting. Each crystal was relaxed beforehand in r²SCAN+rVV10 in VASP. The learned potential PET-MAD ranked its faces and endings, and with D3 chose the arrangement, and but for magnetic metals and some other magnets set the film's thinning and inner displacements and each slab's far face, which DFT holds as they are. r²SCAN+rVV10 in our DFT code (PAW, 480 eV, dipole correction) relaxed up to 6 Å on each side of the interface, and the same atoms of each slab alone, for up to three pairs of endings. The values are those of the pair with the highest work of separation less the cost of its two cuts, which is the potential's less what the bare slabs gain in DFT.", "check_against_measurements": {"summary": "The works were compared with published values for 30 pairs. The 6 pairs of solid elements, whose values rest on estimated surface energies, were 0.27 J/m² off (root mean square), but the 24 of a metal on a carbide, nitride or boride, mostly measured as liquid drops and then raised by 28% (the median by which the solid metals' calculated surface energies exceed their liquids' measured surface tensions), were 1.3 J/m² too high on average, and their differences hardly beat predicting none (1.15 against 1.26 J/m²). The work functions of 41 faces, nearly all of elements, were 0.31 eV off, and 0.11 eV too low on average. Works between other compounds, and the distance, are unchecked. About a fifth of the library was added after this comparison: most of its magnets, ordered alloys and semimetals, every crystal of over 24 atoms, and those with Pr, Nd or a noble gas.", "properties": {"work of separation": {"bar": "missed, with an error in a change of 1.18 J/m², against a bar of 0.45 and 1.44 for predicting no change", "least_change_taken_as_resolved": "1.45 J/m²"}, "contact potential": {"bar": "missed, with an error in a change of 0.41 eV, against a bar of 0.30 and 0.82 for predicting no change", "least_change_taken_as_resolved": "0.45 eV"}}}, "known_limit": "Where our DFT code holds a lanthanide's 4f shell in the core, it uses pslibrary's PAW files with an added f projector. That projector was set by agreement with VASP, so a repeat in VASP isn't wholly independent.", "warnings": ["The 4f electrons of Tm are held in the core, as for a trivalent atom, by pslibrary's PAW files with an added f projector that was set by agreement with VASP.", "Nothing tests how far the two crystals would react in time, or whether this interface could be grown. Other faces, endings or oxygen contents can give very different values."], "substrate": {"formula": "TmTl", "space_group": "Pm-3m", "lattice_lengths_A": [3.707, 3.707, 3.707], "face": "(110)", "cells_in_the_ending": 1, "outer_planes_before_relaxing": "TmTl, TmTl at 2.6 Å", "on_the_relaxed_bare_face": "each element's outermost atom lies at a depth of 0.0 Å for Tl and 0.1 Å for Tm", "bare_work_function_eV": 3.81}, "film": {"formula": "Mo3Ga", "space_group": "Pm-3n", "lattice_lengths_A": [4.935, 4.935, 4.935], "face": "(100)", "cells_in_the_ending": 1, "outer_planes_before_relaxing": "Mo₂Ga, Mo at 1.2 Å, Mo₂Ga at 2.5 Å", "on_the_relaxed_bare_face": "each element's outermost atom lies at a depth of 0.0 Å for Ga and 0.3 Å for Mo", "note": "The lattice lengths are the unstrained crystal's, and the bare levels the strained film's.", "bare_work_function_eV": 4.74}, "fit": "5 cells of Mo₃Ga(100) on 6 of TmTl(110), with [02-1] along [1-10], in 116.6 Å² and 160 atoms; the film is strained by +0.8% and −5.0% in the plane and +1.2% along its normal", "values": {"work_of_separation_J_per_m2": 2.78, "shortest_distance_across_A": 2.74, "contact_potential_eV": 0.93}, "standard_errors": {"work_of_separation_J_per_m2": 0.01, "contact_potential_eV": 0.29, "shortest_distance_across_A": 0.01}, "definitions": {"work_of_separation_J_per_m2": "The energy to part the interface into two relaxed slabs, with the film still strained.", "shortest_distance_across_A": "The shortest distance between an atom of the substrate and one of the film.", "contact_potential_eV": "The film's work function less the substrate's, on the bare faces that join.", "standard_errors": "Rough allowances for tied endings, a field in a slab, charge in r²SCAN's bands or a semimetal's gap on the k-mesh. They aren't statistical, and leave out the method's own error."}, "search": ["the learned potential PET-MAD, with D3's dispersion, relaxed 32 placings of 2 pairs of endings, and has a work of separation of 2.96 J/m² for this one", "TmTl ends, before relaxing and in one cell of its face, in TmTl, TmTl at 2.6 Å", "Mo₃Ga ends, before relaxing and in one cell of its face, in Mo₂Ga, Mo at 1.2 Å, Mo₂Ga at 2.5 Å", "the potential has no spin, and was given Y in place of Tm"], "other_endings": ["in the same DFT with Mo₃Ga ending in Mo, Mo₂Ga at 1.2 Å, Mo at 2.5 Å, which ranks 0.08 J/m² behind: contact potential +0.35 eV and work of separation 2.80 J/m², with a bare work function of 4.16 eV for Mo₃Ga and Mo–Tl nearest across (its joined cell's furthest atom, of Tl, moved 0.73 Å)", "another pair of endings ties with the first, in this ranking or in the potential's alone, so its values could have come first"], "bonding": "shortest distance across 2.74 Å (Ga–Tm, the film's atom first); contacts within 1.17 times their covalent radii and 0.7 Å of both atoms' shortest: Ga–Tm 6.0 per nm² at 2.74–3.24 Å, Ga–Tl 3.4 per nm² at 2.81–3.06 Å, Mo–Tm 11.1 per nm² at 2.83–3.43 Å, Mo–Tl 12.0 per nm² at 2.93–3.45 Å", "structure": {"cell_A": [[0.0, 10.486, 0.0], [-11.122, 0.0, 0.0], [0.0, 0.0, 38.4]], "symbols": "Tm Tl Tm Tl Tm Tl Tm Tl Tm Tl Tm Tl Tm Tl Tm Tl Tm Tl Tm Tl Tm Tl Tm Tl Tm Tl Tm Tl Tm Tl Tm Tl Tm Tl Tm Tl Tm Tl Tm Tl Tm Tl Tm Tl Tm Tl Tm Tl Tm Tl Tm Tl Tm Tl Tm Tl Tm Tl Tm Tl Mo Mo Mo Ga Mo Mo Mo Ga Mo Mo Mo Ga Mo Mo Mo Ga Mo Mo Mo Ga Mo Mo Mo Ga Mo Mo Mo Ga Mo Mo Mo Ga Mo Mo Mo Ga Mo Mo Mo Ga Mo Mo Mo Ga Mo Mo Mo Ga Mo Mo Mo Ga Mo Mo Mo Ga Mo Mo Mo Ga Mo Mo Mo Ga Mo Mo Mo Ga Mo Mo Mo Ga Mo Mo Mo Ga Mo Mo Mo Ga Mo Mo Mo Ga Mo Mo Mo Ga Mo Mo Mo Ga Mo Mo Mo Ga Mo Mo Mo Ga", "substrate_atoms": 60, "positions_from_the_learned_potential_A": [[-7.42, 0.01, 7.07], [-5.57, 2.63, 6.97], [-7.42, 2.63, 9.79], [-5.56, 0.01, 9.78], [-7.41, 0.0, 12.47], [-5.56, 2.62, 12.47], [-7.38, 2.56, 15.13], [-5.49, 10.38, 15.21], [-7.44, 0.18, 17.75], [-5.36, 2.44, 17.82], [-7.42, 5.25, 7.07], [-5.57, 7.87, 6.97], [-7.42, 7.87, 9.79], [-5.56, 5.25, 9.78], [-7.41, 5.24, 12.47], [-5.56, 7.86, 12.47], [-7.52, 7.77, 15.36], [-5.6, 5.21, 15.1], [-7.44, 4.72, 17.99], [-5.49, 7.67, 17.79], [-3.72, 0.01, 7.07], [-1.86, 2.63, 6.97], [-3.71, 2.63, 9.79], [-1.86, 0.01, 9.78], [-3.71, 0.0, 12.47], [-1.85, 2.62, 12.47], [-3.71, 2.51, 15.12], [-1.93, 10.38, 15.21], [-3.69, 10.31, 18.44], [-1.91, 2.49, 17.78], [-3.72, 5.25, 7.07], [-1.86, 7.87, 6.97], [-3.71, 7.87, 9.79], [-1.86, 5.25, 9.78], [-3.71, 5.24, 12.47], [-1.85, 7.86, 12.47], [-3.72, 7.77, 15.11], [-1.8, 5.04, 15.09], [-3.7, 5.08, 17.77], [-2.03, 7.73, 17.79], [-0.01, 0.01, 7.07], [-9.28, 2.63, 6.97], [-0.0, 2.63, 9.79], [-9.27, 0.01, 9.78], [0.0, 0.0, 12.47], [-9.27, 2.62, 12.47], [-11.02, 2.47, 15.35], [-9.27, 10.35, 15.1], [-11.07, 10.0, 17.75], [-9.89, 2.32, 18.45], [-0.01, 5.25, 7.07], [-9.28, 7.87, 6.97], [-0.0, 7.87, 9.79], [-9.27, 5.25, 9.78], [0.0, 5.24, 12.47], [-9.27, 7.86, 12.47], [-0.05, 7.7, 15.12], [-9.28, 5.12, 15.31], [-11.09, 5.44, 18.02], [-8.61, 7.85, 18.45], [-1.44, 6.1, 31.43], [-1.43, 3.52, 30.27], [-10.36, 4.51, 30.27], [-3.67, 5.06, 30.46], [-1.44, 6.11, 29.11], [-3.11, 4.02, 27.84], [-2.0, 1.91, 27.84], [-0.33, 4.01, 27.82], [-1.44, 6.11, 26.57], [-1.45, 3.5, 25.36], [-10.34, 4.52, 25.36], [-3.67, 5.06, 25.36], [-1.45, 6.11, 24.09], [-3.11, 4.01, 22.9], [-2.0, 1.9, 22.84], [-0.35, 4.01, 22.92], [-1.43, 6.08, 21.49], [-1.41, 3.55, 20.46], [-10.28, 4.46, 20.59], [-3.66, 5.06, 20.52], [-8.11, 8.2, 31.43], [-8.1, 5.62, 30.27], [-5.91, 6.6, 30.27], [-10.34, 7.16, 30.46], [-8.12, 8.21, 29.11], [-9.78, 6.12, 27.84], [-8.67, 4.01, 27.84], [-7.0, 6.11, 27.82], [-8.12, 8.21, 26.57], [-8.12, 5.6, 25.36], [-5.89, 6.62, 25.36], [-10.34, 7.16, 25.36], [-8.11, 8.21, 24.11], [-9.78, 6.12, 22.93], [-8.67, 4.01, 22.92], [-6.98, 6.12, 22.92], [-8.11, 8.23, 21.56], [-8.17, 5.66, 20.58], [-5.92, 6.57, 20.47], [-10.39, 7.16, 20.45], [-10.34, 1.91, 31.43], [-10.33, 9.81, 30.27], [-8.13, 0.31, 30.27], [-1.44, 0.87, 30.46], [-10.34, 1.92, 29.11], [-0.88, 10.31, 27.84], [-10.9, 8.2, 27.84], [-9.23, 10.3, 27.82], [-10.34, 1.92, 26.57], [-10.34, 9.79, 25.36], [-8.12, 0.33, 25.36], [-1.44, 0.87, 25.36], [-10.35, 1.92, 24.11], [-0.91, 10.31, 22.88], [-10.91, 8.2, 22.9], [-9.23, 10.31, 22.95], [-10.35, 1.89, 21.56], [-10.35, 9.81, 20.59], [-8.12, 0.31, 20.59], [-1.43, 0.85, 20.29], [-5.89, 4.01, 31.43], [-5.88, 1.42, 30.27], [-3.68, 2.41, 30.27], [-8.12, 2.96, 30.46], [-5.89, 4.01, 29.11], [-7.56, 1.92, 27.84], [-6.45, 10.3, 27.84], [-4.78, 1.92, 27.82], [-5.89, 4.01, 26.57], [-5.89, 1.4, 25.36], [-3.67, 2.43, 25.36], [-8.12, 2.96, 25.36], [-5.89, 4.01, 24.09], [-7.55, 1.92, 22.9], [-6.43, 10.3, 22.88], [-4.78, 1.92, 22.87], [-5.9, 4.04, 21.49], [-5.89, 1.4, 20.46], [-3.66, 2.43, 20.43], [-8.06, 2.97, 20.44], [-3.66, 10.3, 31.43], [-3.65, 7.71, 30.27], [-1.46, 8.7, 30.27], [-5.89, 9.26, 30.46], [-3.67, 10.3, 29.11], [-5.33, 8.21, 27.84], [-4.22, 6.1, 27.84], [-2.55, 8.21, 27.82], [-3.67, 10.3, 26.57], [-3.67, 7.7, 25.36], [-1.44, 8.72, 25.36], [-5.89, 9.26, 25.36], [-3.67, 10.3, 24.08], [-5.33, 8.22, 22.84], [-4.22, 6.11, 22.89], [-2.55, 8.2, 22.86], [-3.67, 10.3, 21.5], [-3.69, 7.69, 20.42], [-1.45, 8.72, 20.45], [-5.91, 9.27, 20.3]], "relaxed_positions_A": [[-7.42, 0.01, 7.07], [-5.57, 2.63, 6.97], [-7.42, 2.63, 9.79], [-5.56, 0.01, 9.78], [-7.41, 0.0, 12.47], [-5.56, 2.62, 12.47], [-7.42, 2.6, 15.13], [-5.53, 10.46, 15.11], [-7.4, 0.17, 17.68], [-5.39, 2.47, 17.66], [-7.42, 5.25, 7.07], [-5.57, 7.87, 6.97], [-7.42, 7.87, 9.79], [-5.56, 5.25, 9.78], [-7.41, 5.24, 12.47], [-5.56, 7.86, 12.47], [-7.51, 7.79, 15.3], [-5.61, 5.21, 15.04], [-7.37, 4.82, 17.91], [-5.44, 7.71, 17.66], [-3.72, 0.01, 7.07], [-1.86, 2.63, 6.97], [-3.71, 2.63, 9.79], [-1.86, 0.01, 9.78], [-3.71, 0.0, 12.47], [-1.85, 2.62, 12.47], [-3.66, 2.51, 15.05], [-1.87, 10.37, 15.12], [-3.69, 10.34, 18.33], [-1.95, 2.5, 17.65], [-3.72, 5.25, 7.07], [-1.86, 7.87, 6.97], [-3.71, 7.87, 9.79], [-1.86, 5.25, 9.78], [-3.71, 5.24, 12.47], [-1.85, 7.86, 12.47], [-3.75, 7.84, 15.05], [-1.8, 5.12, 15.03], [-3.69, 5.11, 17.67], [-1.99, 7.76, 17.63], [-0.01, 0.01, 7.07], [-9.28, 2.63, 6.97], [-0.0, 2.63, 9.79], [-9.27, 0.01, 9.78], [0.0, 0.0, 12.47], [-9.27, 2.62, 12.47], [-11.02, 2.53, 15.29], [-9.27, 10.39, 15.08], [-11.09, 10.06, 17.69], [-9.88, 2.36, 18.29], [-0.01, 5.25, 7.07], [-9.28, 7.87, 6.97], [-0.0, 7.87, 9.79], [-9.27, 5.25, 9.78], [0.0, 5.24, 12.47], [-9.27, 7.86, 12.47], [0.02, 7.72, 15.12], [-9.27, 5.15, 15.28], [-11.15, 5.41, 17.94], [-8.6, 7.87, 18.32], [-1.45, 6.12, 31.35], [-1.44, 3.53, 30.19], [-10.36, 4.52, 30.19], [-3.67, 5.07, 30.38], [-1.45, 6.12, 29.03], [-3.11, 4.03, 27.76], [-2.01, 1.92, 27.76], [-0.33, 4.03, 27.74], [-1.45, 6.12, 26.49], [-1.45, 3.51, 25.28], [-10.35, 4.54, 25.28], [-3.67, 5.07, 25.28], [-1.46, 6.13, 23.98], [-3.12, 4.02, 22.79], [-2.01, 1.92, 22.74], [-0.36, 4.02, 22.83], [-1.45, 6.1, 21.38], [-1.44, 3.59, 20.33], [-10.28, 4.48, 20.48], [-3.67, 5.07, 20.41], [-8.12, 8.21, 31.35], [-8.11, 5.63, 30.19], [-5.91, 6.62, 30.19], [-10.35, 7.17, 30.38], [-8.12, 8.22, 29.03], [-9.79, 6.13, 27.76], [-8.68, 4.02, 27.76], [-7.01, 6.12, 27.74], [-8.12, 8.22, 26.49], [-8.12, 5.61, 25.28], [-5.9, 6.63, 25.28], [-10.35, 7.17, 25.28], [-8.12, 8.22, 24.0], [-9.8, 6.13, 22.83], [-8.67, 4.02, 22.83], [-6.99, 6.12, 22.83], [-8.09, 8.24, 21.45], [-8.19, 5.67, 20.48], [-5.91, 6.56, 20.34], [-10.39, 7.16, 20.37], [-10.34, 1.92, 31.35], [-10.33, 9.82, 30.19], [-8.14, 0.33, 30.19], [-1.45, 0.88, 30.38], [-10.35, 1.93, 29.03], [-0.89, 10.32, 27.76], [-10.9, 8.22, 27.76], [-9.23, 10.32, 27.74], [-10.35, 1.93, 26.49], [-10.35, 9.81, 25.28], [-8.12, 0.34, 25.28], [-1.45, 0.88, 25.28], [-10.35, 1.93, 23.99], [-0.92, 10.32, 22.78], [-10.91, 8.22, 22.81], [-9.23, 10.32, 22.85], [-10.38, 1.91, 21.45], [-10.36, 9.82, 20.46], [-8.12, 0.33, 20.46], [-1.45, 0.88, 20.2], [-5.89, 4.02, 31.35], [-5.88, 1.44, 30.19], [-3.69, 2.42, 30.19], [-8.12, 2.98, 30.38], [-5.9, 4.03, 29.03], [-7.56, 1.93, 27.76], [-6.45, 10.31, 27.76], [-4.78, 1.93, 27.74], [-5.9, 4.03, 26.49], [-5.9, 1.42, 25.28], [-3.67, 2.44, 25.28], [-8.12, 2.98, 25.28], [-5.89, 4.02, 23.98], [-7.56, 1.93, 22.8], [-6.43, 10.31, 22.78], [-4.79, 1.93, 22.76], [-5.89, 4.05, 21.38], [-5.94, 1.41, 20.34], [-3.66, 2.44, 20.29], [-8.07, 2.99, 20.35], [-3.67, 10.31, 31.35], [-3.66, 7.73, 30.19], [-1.46, 8.71, 30.19], [-5.9, 9.27, 30.38], [-3.67, 10.32, 29.03], [-5.34, 8.23, 27.76], [-4.23, 6.12, 27.76], [-2.56, 8.22, 27.74], [-3.67, 10.32, 26.49], [-3.68, 7.71, 25.28], [-1.45, 8.73, 25.28], [-5.9, 9.27, 25.28], [-3.67, 10.32, 23.97], [-5.33, 8.23, 22.74], [-4.23, 6.13, 22.79], [-2.56, 8.21, 22.76], [-3.68, 10.32, 21.39], [-3.69, 7.71, 20.28], [-1.41, 8.74, 20.33], [-5.91, 9.27, 20.2]], "largest_force_eV_per_A": 0.044}, "run_times": ["structure search with the learned potential PET-MAD and D3 (160 atoms): 341 s on 16 vCPUs (AMD EPYC).", "r²SCAN+rVV10 relaxation of a slab in our DFT code, 5 runs (60 to 160 atoms): 76 to 900 s each on 16 vCPUs (AMD EPYC).", "r²SCAN+rVV10 single point of a slab in our DFT code, 2 runs (160 atoms): 578 to 709 s each on 60 vCPUs (Intel Xeon).", "r²SCAN+rVV10 single point of a slab in our DFT code, 3 runs (60 to 100 atoms): 80 to 159 s each on 16 vCPUs (AMD EPYC)."]}